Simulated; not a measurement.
{"material": "amorphous SiO₂/largely crystalline HfO₂ with an oxide layer of 75% La and 25% Ba", "family": "dipole layers between amorphous silica and largely crystalline hafnia", "design": {"dopant": "La", "codopant": "Ba", "share": 25}, "added_cations_1e14_per_cm2": {"Ba": 1.81, "La": 5.44}, "method": "Learned potentials made this structure. NEP89 quenched the two films, and PET-MAD relaxed them, and then, with every mass set to 25 u, melted the middle of the stack at 5000 K, held it at 3200 K for 4.5 ps, cooled it to 1400 K in 9 ps and then to 100 K, and relaxed it. r²SCAN at 500 eV (PAW, Γ point, dipole correction) then relaxed it for up to 12 steps, towards 0.12 eV/Å. Atoms tagged 0 stayed where the potentials put them, and those tagged 2 moved as one body. The undoped stacks' and crystalline oxides' values were calculated beforehand in the DFT code, with the same PAW files. A threshold shift is the vacuum step of a blank, which is the same stack with a layer of HfO₂, less this stack's.", "check_against_measurements": "This method missed its check: for six elements, differences between mean shifts were 0.32 V off, where 0.25 was allowed and predicting no change gives 0.44. That supports a large change's direction, and not its size. The other quantities are unchecked. No measured shift was compared for Ba.", "limits": "There is no silicon channel, gate metal or fixed charge, and the layer was put at the interface by hand. The potentials have no explicit long-range electrostatics. PET-MAD's energies favour large dipoles more than r²SCAN's do, so it probably exaggerates differences between layers. The slab's free faces can set its gap. The melt's height is fixed by an assumed volume for each oxide, which the added thickness mostly repeats.", "note": "This is one small glass. Its step scatters from glass to glass by 0.6 to 1.2 V, depending on the layer, so only the mean of many is a prediction. A state's shares are as the DFT code divides it among the atoms, and another division would give other shares.", "zero_of_the_shifts": "The blank only adds HfO₂ to HfO₂, which should shift nothing, yet its vacuum step lies 0.26 ± 0.05 V from that of the stack with no layer, for an unknown cause. So the zero of these shifts is unsure by about that much, and those from the blank were mostly more negative than the measured ones.", "threshold_shift_of_all_cells_V": {"mean": -0.888, "standard_error": 0.074, "cells": 128, "mean_from_the_stack_with_no_layer": -0.624}, "r2SCAN": {"vacuum_step_hafnia_less_silica_eV": -1.204, "slab_gap_eV": 4.278, "highest_filled_state_shares": {"Si": 0.02, "O": 0.94, "Hf": 0.01, "Ba": 0.02, "La": 0.01}, "lowest_empty_state_shares": {"Si": 0.0, "O": 0.39, "Hf": 0.6, "Ba": 0.0, "La": 0.0}, "threshold_shift_V": -0.637, "largest_force_left_eV_per_angstrom": 1.073, "dopants": {"Ba": {"effective_coordination_number": 6.04, "oxygen_bond_angstrom": 2.728, "share_of_its_oxygens_on_Si": 0.6, "share_of_its_oxygens_on_Hf": 0.5}, "La": {"effective_coordination_number": 5.7, "oxygen_bond_angstrom": 2.426, "share_of_its_oxygens_on_Si": 0.41, "share_of_its_oxygens_on_Hf": 0.63}}, "Si_O_Si_bridges": 43, "oxygens_on_one_Si": 11, "O_O_bonds": 0}, "structure_from_the_learned_potentials": {"cell_angstrom": [10.5, 10.5, 30.0], "elements": "Si O O O O Si Si O O O Si O Si O O Si Si O Si Si O O O O O O O Si O O Si O O O O O O O Si O Si Si O O Si O Si O O O O Si O O O O Si O O O Si O O Si O O Si O O Si Si Si O O O O Hf O O Hf Hf O O O O O Hf O O O O O Hf O O O Hf O O O O O O Hf O O Hf Hf Hf O O O O O Hf O O Hf Hf Hf O O Hf O O Hf O O O O Hf Hf O O Hf O Hf O Hf Hf O Hf Hf O O O O Ba La O O O Ba La O O La O O La O La La", "tags": "1111101001001000110101010100110100111100100110101001001000011110010110111121112112111211121211222122111121221212211111122222212121221122221222221111111111111111111", "positions_angstrom": [[7.8, 3.665, 12.934], [5.26, 0.56, 11.852], [3.531, 1.774, 10.051], [9.904, 9.966, 11.977], [1.301, 3.425, 12.446], [1.683, 9.349, 6.183], [9.18, 6.863, 9.811], [3.358, 4.165, 8.779], [4.925, 0.256, 5.941], [8.53, 8.224, 10.416], [9.61, 0.079, 6.368], [5.833, 0.377, 8.408], [4.664, 1.945, 11.183], [0.012, 7.313, 9.06], [5.95, 8.423, 5.612], [5.747, 9.278, 8.678], [7.534, 2.197, 10.206], [8.346, 2.649, 14.121], [7.364, 8.308, 6.456], [9.132, 2.703, 15.595], [2.105, 6.207, 8.027], [9.437, 5.867, 11.033], [8.967, 1.576, 6.19], [2.44, 2.305, 14.608], [4.511, 8.769, 7.732], [5.754, 9.051, 10.285], [7.072, 8.589, 8.039], [4.584, 9.181, 6.138], [8.24, 3.026, 11.437], [1.493, 0.963, 12.397], [1.116, 0.447, 8.488], [9.179, 5.329, 18.713], [8.209, 4.13, 6.88], [3.106, 8.949, 5.46], [9.174, 7.642, 12.899], [3.695, 7.854, 13.537], [7.567, 0.598, 10.543], [7.319, 9.404, 12.41], [8.014, 2.541, 7.112], [8.266, 6.064, 8.78], [8.772, 8.826, 11.884], [0.682, 6.831, 7.655], [0.907, 7.991, 6.577], [1.86, 8.952, 12.068], [6.461, 10.177, 11.255], [1.533, 2.036, 8.473], [2.234, 2.241, 13.037], [8.243, 2.182, 8.684], [1.605, 5.16, 10.549], [2.145, 10.183, 7.495], [6.48, 2.259, 6.704], [0.989, 10.202, 11.567], [10.131, 0.107, 7.925], [10.202, 5.732, 6.999], [7.962, 2.401, 16.772], [7.892, 6.78, 6.286], [8.597, 5.654, 7.23], [3.987, 2.076, 7.513], [8.492, 9.428, 6.048], [3.209, 5.175, 12.841], [1.763, 4.944, 12.167], [3.846, 6.323, 10.125], [5.936, 2.632, 10.387], [5.31, 1.259, 7.145], [0.48, 10.253, 5.489], [3.804, 2.502, 12.448], [3.064, 2.584, 8.712], [1.142, 10.378, 9.988], [1.145, 8.347, 14.55], [2.675, 5.5, 9.346], [2.367, 8.789, 13.635], [9.617, 6.096, 12.62], [9.142, 7.056, 15.582], [5.062, 5.327, 18.812], [1.95, 9.261, 22.726], [5.212, 1.347, 15.499], [7.306, 6.492, 15.615], [6.512, 4.707, 15.974], [8.948, 9.261, 22.724], [3.911, 9.372, 19.098], [1.933, 6.249, 20.395], [3.7, 8.935, 24.539], [5.714, 8.328, 19.655], [1.962, 5.077, 18.768], [0.122, 10.466, 20.87], [1.945, 1.288, 22.524], [6.333, 1.285, 17.046], [0.199, 5.26, 20.959], [3.684, 5.312, 20.978], [5.449, 4.009, 22.725], [2.167, 2.256, 18.305], [8.95, 4.013, 22.728], [5.243, 6.512, 20.384], [7.142, 0.169, 20.958], [3.698, 1.242, 24.479], [0.198, 6.494, 24.489], [3.7, 10.374, 23.008], [8.798, 0.111, 18.767], [7.199, 6.493, 24.484], [1.95, 4.013, 22.723], [3.346, 7.614, 19.839], [5.692, 0.178, 18.753], [1.979, 10.238, 19.051], [7.175, 9.031, 18.459], [0.202, 3.683, 24.538], [6.864, 7.373, 17.341], [5.449, 7.788, 24.115], [0.198, 10.376, 23.009], [5.555, 1.535, 20.346], [7.198, 3.683, 24.54], [7.347, 2.587, 20.026], [0.198, 8.936, 24.538], [8.947, 1.289, 22.528], [3.725, 2.57, 20.325], [3.635, 3.84, 18.487], [5.369, 2.646, 18.26], [0.108, 2.341, 20.064], [8.84, 1.27, 20.431], [9.137, 6.436, 20.331], [8.948, 7.789, 24.115], [8.95, 6.54, 22.53], [3.7, 6.493, 24.487], [5.448, 2.537, 24.114], [5.446, 1.288, 22.528], [0.198, 1.243, 24.481], [1.996, 1.393, 20.263], [7.197, 8.934, 24.539], [0.389, 9.316, 17.157], [5.447, 6.536, 22.531], [0.513, 7.553, 19.805], [8.949, 2.538, 24.114], [1.948, 7.79, 24.118], [2.982, 10.126, 14.356], [7.174, 5.733, 20.69], [0.199, 5.128, 23.015], [5.45, 9.259, 22.722], [3.7, 5.126, 23.013], [7.2, 1.242, 24.485], [10.494, 9.355, 19.072], [7.2, 5.125, 23.013], [1.948, 6.54, 22.534], [1.949, 2.538, 24.11], [7.2, 10.376, 23.011], [3.699, 3.684, 24.538], [3.42, 4.189, 16.595], [6.245, 4.063, 12.953], [0.667, 5.872, 12.989], [9.363, 9.566, 15.109], [0.21, 3.627, 18.169], [9.774, 4.11, 16.044], [3.844, 0.082, 20.797], [8.671, 8.196, 19.475], [0.944, 6.463, 16.109], [4.606, 3.595, 14.783], [8.596, 5.07, 13.31], [6.22, 7.381, 14.256], [1.988, 0.548, 16.362], [3.829, 9.458, 17.094], [10.233, 1.527, 15.801], [7.094, 4.429, 18.243], [7.037, 9.943, 16.578], [4.894, 6.484, 12.124], [5.058, 9.288, 15.063]]}, "structure_after_r2SCAN": {"cell_angstrom": [10.5, 10.5, 30.0], "elements": "Si O O O O Si Si O O O Si O Si O O Si Si O Si Si O O O O O O O Si O O Si O O O O O O O Si O Si Si O O Si O Si O O O O Si O O O O Si O O O Si O O Si O O Si O O Si Si Si O O O O Hf O O Hf Hf O O O O O Hf O O O O O Hf O O O Hf O O O O O O Hf O O Hf Hf Hf O O O O O Hf O O Hf Hf Hf O O Hf O O Hf O O O O Hf Hf O O Hf O Hf O Hf Hf O Hf Hf O O O O Ba La O O O Ba La O O La O O La O La La", "tags": "1111101001001000110101010100110100111100100110101001001000011110010110111121112112111211121211222122111121221212211111122222212121221122221222221111111111111111111", "positions_angstrom": [[7.834, 3.567, 12.803], [5.264, 0.56, 11.816], [3.529, 1.751, 10.029], [9.911, 10.044, 11.837], [1.297, 3.372, 12.463], [1.683, 9.349, 6.183], [9.201, 6.824, 9.872], [3.358, 4.165, 8.779], [4.925, 0.256, 5.941], [8.485, 8.219, 10.35], [9.61, 0.079, 6.368], [5.833, 0.377, 8.408], [4.671, 1.929, 11.142], [0.012, 7.313, 9.06], [5.95, 8.423, 5.612], [5.747, 9.278, 8.678], [7.526, 2.167, 10.159], [8.401, 2.507, 13.922], [7.364, 8.308, 6.456], [9.31, 2.392, 15.315], [2.105, 6.207, 8.027], [9.471, 5.948, 11.177], [8.967, 1.576, 6.19], [2.51, 2.146, 14.578], [4.511, 8.769, 7.732], [5.735, 9.039, 10.277], [7.072, 8.589, 8.039], [4.584, 9.181, 6.138], [8.292, 3.015, 11.312], [1.552, 0.899, 12.365], [1.116, 0.447, 8.488], [9.285, 5.084, 18.449], [8.209, 4.13, 6.88], [3.106, 8.949, 5.46], [9.266, 7.796, 12.793], [3.798, 7.706, 13.363], [7.556, 0.573, 10.504], [7.321, 9.422, 12.384], [8.014, 2.541, 7.112], [8.266, 6.064, 8.78], [8.78, 8.903, 11.768], [0.682, 6.831, 7.655], [0.907, 7.991, 6.577], [1.876, 8.891, 11.963], [6.449, 10.167, 11.229], [1.533, 2.036, 8.473], [2.251, 2.185, 13.01], [8.243, 2.182, 8.684], [1.61, 5.112, 10.526], [2.145, 10.183, 7.495], [6.48, 2.259, 6.704], [1.012, 10.174, 11.515], [10.131, 0.107, 7.925], [10.202, 5.732, 6.999], [8.214, 2.168, 16.589], [7.892, 6.78, 6.286], [8.597, 5.654, 7.23], [3.987, 2.076, 7.513], [8.492, 9.428, 6.048], [3.232, 5.086, 12.774], [1.763, 4.882, 12.134], [3.854, 6.319, 10.088], [5.932, 2.61, 10.326], [5.31, 1.259, 7.145], [0.48, 10.253, 5.489], [3.801, 2.492, 12.395], [3.064, 2.584, 8.712], [1.213, 10.34, 9.95], [1.482, 8.576, 14.557], [2.675, 5.5, 9.346], [2.608, 8.793, 13.432], [9.648, 6.181, 12.87], [9.588, 6.426, 14.726], [5.186, 5.116, 18.543], [2.058, 8.95, 22.448], [5.534, 1.116, 15.221], [7.654, 6.057, 15.154], [6.714, 4.44, 15.74], [9.056, 8.95, 22.446], [4.038, 9.081, 18.786], [2.04, 5.985, 20.144], [3.808, 8.623, 24.26], [5.839, 7.958, 19.151], [2.066, 4.887, 18.48], [0.246, 10.186, 20.607], [2.053, 0.977, 22.246], [6.533, 1.09, 16.84], [0.321, 4.939, 20.678], [3.79, 5.005, 20.685], [5.557, 3.698, 22.446], [2.296, 2.048, 18.038], [9.058, 3.702, 22.45], [5.333, 6.256, 20.127], [7.257, -0.155, 20.68], [3.806, 0.931, 24.2], [0.306, 6.183, 24.211], [3.808, 10.062, 22.73], [8.926, -0.203, 18.49], [7.307, 6.182, 24.206], [2.058, 3.701, 22.445], [3.475, 7.377, 19.662], [5.78, -0.069, 18.476], [2.092, 9.971, 18.721], [7.362, 8.755, 18.147], [0.31, 3.372, 24.259], [7.449, 7.202, 16.797], [5.556, 7.477, 23.836], [0.306, 10.064, 22.731], [5.64, 1.219, 20.103], [7.306, 3.372, 24.261], [7.436, 2.245, 19.69], [0.306, 8.625, 24.259], [9.054, 0.978, 22.249], [3.856, 2.271, 20.052], [3.736, 3.632, 18.222], [5.44, 2.459, 17.888], [0.207, 2.033, 19.768], [8.954, 0.964, 20.15], [9.259, 6.15, 20.09], [9.056, 7.478, 23.837], [9.058, 6.229, 22.252], [3.808, 6.181, 24.208], [5.556, 2.226, 23.836], [5.554, 0.977, 22.25], [0.306, 0.931, 24.202], [2.106, 1.111, 19.943], [7.305, 8.623, 24.26], [0.456, 8.782, 16.982], [5.554, 6.225, 22.252], [0.598, 7.302, 19.738], [9.057, 2.226, 23.835], [2.056, 7.479, 23.84], [3.404, 10.086, 14.017], [7.275, 5.457, 20.416], [0.307, 4.816, 22.737], [5.558, 8.948, 22.444], [3.808, 4.815, 22.735], [7.308, 0.93, 24.207], [10.607, 9.014, 18.866], [7.307, 4.813, 22.734], [2.056, 6.229, 22.255], [2.057, 2.226, 23.832], [7.308, 10.064, 22.733], [3.807, 3.372, 24.26], [3.577, 4.175, 16.36], [6.255, 3.894, 12.811], [0.748, 5.849, 12.979], [9.426, 9.164, 15.041], [0.332, 3.409, 17.909], [10.088, 3.738, 15.73], [3.962, -0.232, 20.51], [8.779, 7.901, 19.241], [1.493, 6.172, 15.661], [4.741, 3.296, 14.656], [8.496, 5.016, 13.209], [6.422, 7.04, 13.999], [2.046, 0.117, 16.012], [3.954, 9.103, 16.789], [10.292, 1.102, 15.375], [7.21, 4.194, 18.027], [7.17, 9.754, 16.343], [5.036, 6.233, 12.004], [5.334, 9.049, 14.837]]}, "run_times": ["melt and quench of 2 cells with the learned potential PET-MAD, 64 runs (163 atoms): 2,052 to 6,384 s each on 4 vCPUs (AMD EPYC, Intel Xeon).", "r²SCAN relaxation, 128 runs (163 atoms): 150 to 1,364 s each on 16 vCPUs (AMD EPYC, Intel Xeon).", "HSE06 single point, 4 runs (163 atoms): 572 to 714 s each on 16 vCPUs (AMD EPYC)."]}